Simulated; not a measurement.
{"formula": "YRh4Sn3", "space_group": "R-3m", "property": "orbital make-up of the electronic states", "method": {"name": "r²SCAN, with Löwdin's projections of the states", "program": "our DFT code", "known_error": "In our tests on 61 crystals, our DFT code and VASP agreed within 0.05 eV on a centre and 1 point on a share nine times in ten, but another choice of orbitals often changes a share by 10 to 60% of itself, and typically moves a centre by 0.1 eV, or by 0.3 for an early metal's d and 0.7 for a metal's p."}, "notes": ["Our DFT code projects the states on free atoms' orbitals, made orthogonal by Löwdin's method, and our own script averages over energy, so counts and shares are approximate.", "A shell's centre is the mean energy of the middle 80% of its filled states, over all its element's atoms, and its marks are the means around their 10% and 90% points. Its count includes its share of the bonds, so a formally empty shell has one too.", "Energies are from the Fermi level, and states are counted down to −12 eV, or −17 for Y 4d, Sn 5s and Sn 5p. A shell may have gaps between its marks, so its centre is a mean and needn't be a level. Weight in a distant band can pull a mark far out, and the centre too.", "Densities of states are of both spins, and are converged to about 5%, except beside narrow peaks and in dips. Those at the Fermi level are averaged over about 0.1 eV, so beside a steep edge they take in its tail.", "The rest of the states lies in shells that aren't named, such as most elements' outer s, or in no orbital, as between the atoms. Most metals' empty p shells aren't projected on, so their neighbours' counts and shares take in part of that weight.", "The d shell of Y is wide enough to take in part of the neighbours' states, so its weight in the filled states and at the Fermi level can be too high.", "These states are calculated without spin–orbit coupling, which would split Sn 5p."], "structure": {"cell": {"a": 4.548, "c": 23.962}, "sites": [["Y", "3a", 0, 0, 0], ["Rh", "6c", 0, 0, 0.1307], ["Rh", "6c", 0, 0, 0.3939], ["Sn", "3b", 0, 0, 0.5], ["Sn", "6c", 0, 0, 0.2542]], "relaxed_in": "r²SCAN", "starting_structure": "a calculated one from the Alexandria database"}, "values": {"filled_shells": {"Y 4d": {"electrons_per_atom": 2.0, "centre_eV": -2.96, "lower_mark_eV": -6.9, "upper_mark_eV": -0.6}, "Rh 4d": {"electrons_per_atom": 8.5, "centre_eV": -2.68, "lower_mark_eV": -4.6, "upper_mark_eV": -1.2}, "Sn 5s": {"electrons_per_atom": 1.3, "centre_eV": -8.62, "lower_mark_eV": -10.3, "upper_mark_eV": -4.9}, "Sn 5p": {"electrons_per_atom": 2.6, "centre_eV": -4.07, "lower_mark_eV": -6.8, "upper_mark_eV": -1.2}}, "states_at_the_fermi_level_per_eV_per_atom": 0.43, "mean_states_per_eV_per_atom_in_ranges_from_the_fermi_level": {"−1.5 to 0 eV": 0.5, "−0.3 to 0 eV": 0.44, "0 to 0.3 eV": 0.5, "0 to 1.5 eV": 0.53}, "shares_at_the_fermi_level_percent": {"Rh 4d": 57, "Sn 5p": 17, "Y 4d": 12, "Sn 5s": 4, "the rest": 10}, "states_at_the_fermi_level_per_eV_per_atom_of_its_element": {"Y 4d": 0.39, "Rh 4d": 0.49, "Sn 5s": 0.046, "Sn 5p": 0.19}}, "ground_state": {"method": "r²SCAN", "program": "our DFT code", "energy_above_hull_meV_per_atom": 73, "magnetic_order": "none"}, "notes_on_the_results": {"notes": ["Within 1.5 eV of the Fermi level the density of states, per eV and atom and averaged over about 0.1 eV, is highest (1.46) at the lower end of that range. Within 1.5 eV of the Fermi level it is lowest (0.23) at −0.60 eV."]}, "run_times": {"this_property": ["Our DFT code, r²SCAN single point with density of states (8 atoms, 9×9×9 k-mesh, 17×17×17 k-mesh for the density of states): 25 s on 16 vCPUs (AMD EPYC)."]}}